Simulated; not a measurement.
{"formula": "BaTa2Nb2O6", "space_group": "P4/mmm", "property": "orbital make-up of the electronic states", "method": {"name": "r²SCAN, with Löwdin's projections of the states", "program": "our DFT code", "known_error": "In our tests on 61 crystals, our DFT code and VASP agreed within 0.05 eV on a centre and 1 point on a share nine times in ten, but another choice of orbitals often changes a share by 10 to 60% of itself, and typically moves a centre by 0.1 eV, or by 0.3 for an early metal's d and 0.7 for a metal's p."}, "notes": ["Our DFT code projects the states on free atoms' orbitals, made orthogonal by Löwdin's method, and our own script averages over energy, so counts and shares are approximate.", "A shell's centre is the mean energy of the middle 80% of its filled states, over all its element's atoms, and its marks are the means around their 10% and 90% points. Its count includes its share of the bonds, so a formally empty shell has one too.", "What a shell has below the lowest energy that is counted, as in the 2s bands of N, O and F, is left out, so its count can be short.", "Energies are from the Fermi level, and states are counted down to −12 eV, or −17 for Ba 5p. A shell may have gaps between its marks, so its centre is a mean and needn't be a level. Weight in a distant band can pull a mark far out, and the centre too.", "Densities of states are of both spins, and are converged to about 5%, except beside narrow peaks and in dips. Those at the Fermi level are averaged over about 0.1 eV, so beside a steep edge they take in its tail.", "The rest of the states lies in shells that aren't named, such as most elements' outer s, or in no orbital, as between the atoms. Most metals' empty p shells aren't projected on, so their neighbours' counts and shares take in part of that weight.", "The empty d shell of Ba is projected on for the shares, and not for the counts.", "The d shell of Ba is wide enough to take in part of the neighbours' states, so its weight at the Fermi level can be too high.", "These states are calculated without spin–orbit coupling, which would split Ba 5p and Ta 5d."], "values": {"filled_shells": {"Ba 5p": {"electrons_per_atom": 5.9, "centre_eV": -13.87, "lower_mark_eV": -14.1, "upper_mark_eV": -12.4}, "Ta 5d": {"electrons_per_atom": 3.0, "centre_eV": -4.37, "lower_mark_eV": -8.0, "upper_mark_eV": -0.5}, "Nb 4d": {"electrons_per_atom": 3.7, "centre_eV": -3.44, "lower_mark_eV": -7.9, "upper_mark_eV": -1.0}, "O 2p": {"electrons_per_atom": 4.9, "centre_eV": -6.27, "lower_mark_eV": -8.2, "upper_mark_eV": -4.3}}, "states_at_the_fermi_level_per_eV_per_atom": 0.18, "mean_states_per_eV_per_atom_in_ranges_from_the_fermi_level": {"−1.5 to 0 eV": 0.22, "−0.3 to 0 eV": 0.19, "0 to 0.3 eV": 0.19, "0 to 1.5 eV": 0.39}, "shares_at_the_fermi_level_percent": {"Ta 5d": 67, "Nb 4d": 17, "O 2p": 10, "Ba 5d": 2, "the rest": 4}, "states_at_the_fermi_level_per_eV_per_atom_of_its_element": {"Ba 5d": 0.032, "Ta 5d": 0.67, "Nb 4d": 0.17, "O 2p": 0.033}}, "structure": {"cell": {"a": 4.177, "c": 8.211}, "sites": [["Ba", "1a", 0, 0, 0], ["Ta", "2h", 0.5, 0.5, 0.2539], ["Nb", "2e", 0, 0.5, 0.5], ["O", "1b", 0, 0, 0.5], ["O", "1c", 0.5, 0.5, 0], ["O", "4i", 0, 0.5, 0.2397]], "relaxed_in": "r²SCAN", "starting_structure": "a calculated one, made by putting other elements into a structure from the Materials Project or the Crystallography Open Database and relaxing it with the learned potential PET-OMat"}, "ground_state": {"method": "r²SCAN", "program": "our DFT code", "energy_above_hull_meV_per_atom": 10, "magnetic_order": "none"}, "notes_on_the_results": {"notes": ["Within 1.5 eV of the Fermi level the density of states, per eV and atom and averaged over about 0.1 eV, is highest (0.67) at +1.20 eV. Within 1.5 eV of the Fermi level it is lowest (0.17) at −0.95 eV."]}, "run_times": {"this_property": ["Our DFT code, r²SCAN single point with density of states, 2 runs (11 atoms, 405 k-points, 2,048-point k-mesh for the density of states): 15 to 21 s each on 16 vCPUs (AMD EPYC).", "Of these, the runs added for the analysis of the shells (methods run: r²SCAN) used 4.0 vCPU-minutes.", "Of these, the runs added for the analysis of the Fermi level (methods run: r²SCAN) used 5.6 vCPU-minutes.", "A calculation may also rest on runs that weren't added for it."]}}